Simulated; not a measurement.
{"material": "amorphous SiO₂/largely crystalline HfO₂ with an oxide layer of 75% Dy and 25% Cs", "family": "dipole layers between amorphous silica and largely crystalline hafnia", "design": {"dopant": "Dy", "codopant": "Cs", "share": 25}, "added_cations_1e14_per_cm2": {"Cs": 1.81, "Dy": 5.44}, "method": "Learned potentials made this structure. NEP89 quenched the two films, and PET-MAD relaxed them, and then, with every mass set to 25 u, melted the middle of the stack at 5000 K, held it at 3200 K for 4.5 ps, cooled it to 1400 K in 9 ps and then to 100 K, and relaxed it. r²SCAN in our DFT code at 500 eV (PAW, Γ point, dipole correction) then relaxed it for up to 12 steps, towards 0.12 eV/Å. Atoms tagged 0 stayed where the potentials put them, and those tagged 2 moved as one body. The undoped stacks' and crystalline oxides' values were calculated beforehand in our DFT code, with the same PAW files. A threshold shift is the vacuum step of a blank, which is the same stack with a layer of HfO₂, less this stack's. The learned potential is poor for open 4f shells, so it melted Y in place of Dy, and only the DFT relaxation tells the two apart. There Dy is trivalent, with its 4f electrons held in the core, so their levels are left out of the gap.", "check_against_measurements": "This method missed its check: for six elements, differences between mean shifts were 0.32 V off, where 0.25 was allowed and predicting no change gives 0.44. That supports a large change's direction, and not its size. The other quantities are unchecked. No measured shift was compared for Cs. Measured with Dy alone, in other stacks: about −0.25 V from a 1 nm cap, of which an unknown share reached the interface (Van Elshocht et al., Journal of Vacuum Science and Technology B 27, 209, 2009).", "limits": "There is no silicon channel, gate metal or fixed charge, and the layer was put at the interface by hand. The potentials have no explicit long-range electrostatics. PET-MAD's energies favour large dipoles more than r²SCAN's do, so it probably exaggerates differences between layers. The slab's free faces can set its gap. The melt's height is fixed by an assumed volume for each oxide, which the added thickness mostly repeats.", "note": "This is one small glass. Its step scatters from glass to glass by 0.6 to 1.2 V, depending on the layer, so only the mean of many is a prediction. A state's shares are as our DFT code divides it among the atoms, and another division would give other shares.", "caution": "Some of these results are doubtful; see the notes after them.", "zero_of_the_shifts": "The blank only adds HfO₂ to HfO₂, which should shift nothing, yet its vacuum step lies 0.26 ± 0.05 V from that of the stack with no layer, for an unknown cause. So the zero of these shifts is unsure by about that much, and those from the blank were mostly more negative than the measured ones.", "threshold_shift_of_all_cells_V": {"mean": -0.76, "standard_error": 0.079, "cells": 125, "mean_from_the_stack_with_no_layer": -0.489}, "r2SCAN": {"vacuum_step_hafnia_less_silica_eV": -0.625, "slab_gap_eV": 3.893, "highest_filled_state_shares": {"Si": 0.0, "O": 0.94, "Hf": 0.04, "Dy": 0.01, "Cs": 0.0}, "lowest_empty_state_shares": {"Si": 0.0, "O": 0.39, "Hf": 0.61, "Dy": 0.0, "Cs": 0.0}, "threshold_shift_V": -1.068, "largest_force_left_eV_per_angstrom": 0.1, "dopants": {"Cs": {"effective_coordination_number": 7.33, "oxygen_bond_angstrom": 3.29, "share_of_its_oxygens_on_Si": 0.75, "share_of_its_oxygens_on_Hf": 0.31}, "Dy": {"effective_coordination_number": 4.89, "oxygen_bond_angstrom": 2.224, "share_of_its_oxygens_on_Si": 0.39, "share_of_its_oxygens_on_Hf": 0.65}}, "Si_O_Si_bridges": 42, "oxygens_on_one_Si": 12, "O_O_bonds": 0}, "structure_from_the_learned_potentials": {"cell_angstrom": [10.5, 10.5, 30.0], "elements": "Si O O O O O Si O O O O O Si Si O Si O O O Si O O O Si O Si Si Si O O Si Si O Si Si Si O O O Si Si O Si O O Si O O O O O Si O Si O O O O Si O Si O Si O O O O O O O O O O O O O O O Hf Hf O O O O O Hf Hf Hf Hf O O O O O O O Hf O Hf Hf O Hf O Hf Hf O O O O O Hf O O O O O O Hf O O O Hf O O Hf Hf O Hf O O Hf O Hf Hf O Hf O O O O O O Hf Hf Dy Dy O Dy Cs O Dy Dy Dy O O O Cs O O O O O", "tags": "110111110011111110000100100001110110001000001000001010101010001011100111111222121221212111212211212222212221112112122112121111122212212211122211111111111111111111", "positions_angstrom": [[0.498, 0.47, 11.464], [8.111, 5.364, 12.147], [5.498, 1.942, 7.987], [5.345, 8.627, 12.106], [0.515, 9.417, 10.963], [4.131, 7.476, 9.94], [2.659, 6.924, 9.64], [6.134, 8.66, 20.022], [8.62, 5.064, 6.887], [3.021, 6.167, 8.193], [7.264, 3.728, 17.079], [7.738, 7.834, 11.49], [4.876, 8.753, 10.576], [6.332, 4.071, 15.758], [0.85, 8.049, 13.068], [5.845, 6.63, 17.112], [2.117, 6.801, 11.194], [2.45, 4.68, 5.984], [6.457, 4.384, 8.216], [3.416, 8.642, 6.448], [3.221, 0.674, 7.627], [9.022, 6.769, 14.232], [1.993, 8.897, 7.244], [6.089, 3.212, 7.164], [8.148, 2.03, 13.627], [8.752, 9.887, 7.509], [2.376, 6.126, 6.678], [6.188, 8.374, 7.999], [5.011, 3.895, 6.161], [3.913, 1.906, 10.108], [8.502, 6.475, 11.004], [0.779, 7.81, 11.501], [9.232, 0.253, 6.209], [7.819, 5.878, 13.73], [9.637, 1.648, 14.09], [0.744, 7.982, 7.77], [3.233, 3.182, 7.979], [9.786, 8.64, 7.681], [1.254, 7.686, 9.25], [7.53, 5.58, 8.003], [8.826, 3.444, 6.788], [0.48, 1.343, 7.827], [0.002, 1.269, 6.267], [3.533, 9.895, 5.418], [8.132, 5.894, 9.511], [3.462, 3.5, 6.38], [7.404, 2.807, 6.317], [4.726, 8.61, 7.381], [8.807, 0.345, 8.828], [3.287, 2.171, 5.473], [5.104, 8.022, 16.863], [3.953, 1.818, 8.528], [1.998, 1.012, 11.701], [2.821, 0.724, 6.02], [10.046, 6.868, 11.01], [9.991, 2.781, 5.86], [4.406, 1.349, 12.627], [9.069, 2.975, 8.33], [6.769, 8.222, 12.764], [6.768, 6.92, 7.581], [9.789, 1.638, 8.887], [0.836, 6.633, 6.84], [3.571, 0.906, 11.365], [7.237, 9.408, 7.335], [3.837, 9.976, 10.615], [10.328, 1.575, 10.41], [10.2, 0.592, 12.874], [3.229, 7.18, 5.767], [1.272, 0.677, 5.506], [9.368, 0.574, 15.328], [6.48, 6.851, 13.589], [6.132, 8.86, 9.549], [0.989, 5.569, 20.198], [9.016, 5.256, 20.949], [4.003, 10.403, 18.985], [10.14, 5.268, 24.533], [2.083, 5.274, 24.572], [7.652, 3.526, 22.764], [2.733, 1.731, 18.733], [0.935, 0.019, 24.153], [6.279, 1.482, 20.116], [10.178, 3.518, 22.576], [2.085, 8.768, 24.573], [3.74, 8.786, 20.952], [4.885, 5.28, 24.514], [10.179, 10.326, 20.39], [3.516, 8.773, 23.038], [10.27, 3.7, 20.447], [2.543, 5.028, 19.026], [3.196, 7.06, 19.112], [4.887, 1.78, 24.516], [6.584, 0.312, 17.164], [10.177, 7.02, 22.576], [4.926, 7.025, 22.556], [9.349, 1.835, 20.768], [3.652, 1.367, 16.928], [8.768, 5.276, 23.06], [2.456, 9.366, 17.291], [8.768, 1.776, 23.06], [0.936, 7.021, 24.155], [7.654, 7.028, 22.765], [6.176, 0.028, 24.148], [4.885, 8.777, 24.512], [0.921, 10.375, 16.48], [0.937, 3.52, 24.155], [2.397, 0.02, 22.755], [4.925, 3.523, 22.56], [1.798, 0.199, 14.841], [5.336, 5.348, 16.189], [4.045, 5.186, 20.841], [6.178, 3.527, 24.148], [9.374, 3.757, 18.555], [1.504, 0.385, 19.679], [7.325, 5.278, 24.577], [1.101, 8.672, 21.037], [2.4, 3.523, 22.758], [10.141, 8.776, 24.532], [4.673, 10.053, 16.993], [1.783, 4.891, 17.232], [2.087, 1.769, 24.572], [1.067, 1.736, 17.355], [6.178, 7.028, 24.145], [6.874, 3.924, 19.819], [9.0, 6.751, 18.932], [4.836, 7.123, 20.341], [7.812, 5.196, 18.624], [9.054, 0.112, 18.7], [3.517, 1.773, 23.041], [7.328, 1.779, 24.582], [7.65, 0.029, 22.766], [5.1, 3.316, 20.459], [7.325, 8.779, 24.578], [3.516, 5.275, 23.04], [2.257, 8.951, 19.36], [2.397, 7.023, 22.753], [8.768, 8.779, 23.059], [8.941, 8.783, 20.965], [5.786, 6.146, 18.719], [1.537, 3.218, 19.602], [4.924, 0.026, 22.559], [10.145, 1.77, 24.529], [10.176, 0.016, 22.573], [10.247, 7.183, 20.484], [5.244, 10.354, 20.537], [0.236, 3.578, 16.678], [3.532, 1.526, 14.7], [4.853, 10.383, 15.039], [6.908, 0.773, 14.913], [6.838, 2.835, 11.206], [0.246, 8.586, 18.853], [7.762, 1.852, 18.625], [9.666, 8.842, 14.122], [8.733, 8.576, 17.804], [5.58, 2.758, 15.188], [7.453, 9.371, 13.662], [3.797, 1.735, 20.884], [3.227, 7.229, 14.542], [0.105, 2.83, 14.608], [7.365, 4.619, 14.612], [10.149, 8.793, 16.201], [3.965, 3.465, 18.808], [7.46, 6.682, 16.986]]}, "structure_after_r2SCAN": {"cell_angstrom": [10.5, 10.5, 30.0], "elements": "Si O O O O O Si O O O O O Si Si O Si O O O Si O O O Si O Si Si Si O O Si Si O Si Si Si O O O Si Si O Si O O Si O O O O O Si O Si O O O O Si O Si O Si O O O O O O O O O O O O O O O Hf Hf O O O O O Hf Hf Hf Hf O O O O O O O Hf O Hf Hf O Hf O Hf Hf O O O O O Hf O O O O O O Hf O O O Hf O O Hf Hf O Hf O O Hf O Hf Hf O Hf O O O O O O Hf Hf Dy Dy O Dy Cs O Dy Dy Dy O O O Cs O O O O O", "tags": "110111110011111110000100100001110110001000001000001010101010001011100111111222121221212111212211212222212221112112122112121111122212212211122211111111111111111111", "positions_angstrom": [[0.464, 0.305, 11.445], [8.071, 5.149, 12.04], [5.498, 1.942, 7.987], [5.388, 8.563, 12.103], [0.482, 9.246, 10.969], [4.17, 7.364, 9.976], [2.677, 6.878, 9.636], [6.37, 7.597, 20.192], [8.62, 5.064, 6.887], [3.021, 6.167, 8.193], [7.616, 3.102, 16.757], [7.738, 7.66, 11.499], [4.891, 8.666, 10.582], [6.477, 3.477, 15.619], [0.85, 7.762, 13.05], [6.017, 5.842, 17.222], [2.11, 6.644, 11.142], [2.45, 4.68, 5.984], [6.457, 4.384, 8.216], [3.416, 8.642, 6.448], [3.221, 0.674, 7.627], [8.859, 6.408, 14.247], [1.993, 8.897, 7.244], [6.089, 3.212, 7.164], [8.28, 1.686, 13.956], [8.752, 9.887, 7.509], [2.376, 6.126, 6.678], [6.188, 8.374, 7.999], [5.011, 3.895, 6.161], [3.908, 1.81, 10.114], [8.502, 6.32, 10.985], [0.769, 7.638, 11.473], [9.232, 0.253, 6.209], [7.68, 5.561, 13.625], [9.77, 1.18, 14.243], [0.744, 7.982, 7.77], [3.233, 3.182, 7.979], [9.786, 8.64, 7.681], [1.282, 7.667, 9.242], [7.53, 5.58, 8.003], [8.826, 3.444, 6.788], [0.48, 1.343, 7.827], [0.002, 1.269, 6.267], [3.533, 9.895, 5.418], [8.165, 5.858, 9.466], [3.462, 3.5, 6.38], [7.404, 2.807, 6.317], [4.726, 8.61, 7.381], [8.807, 0.345, 8.828], [3.287, 2.171, 5.473], [5.286, 7.238, 17.013], [3.953, 1.818, 8.528], [1.955, 0.869, 11.622], [2.821, 0.724, 6.02], [10.051, 6.684, 10.981], [9.991, 2.781, 5.86], [4.352, 1.065, 12.637], [9.069, 2.975, 8.33], [6.754, 8.008, 12.771], [6.768, 6.92, 7.581], [9.789, 1.638, 8.887], [0.836, 6.633, 6.84], [3.527, 0.763, 11.329], [7.237, 9.408, 7.335], [3.807, 9.846, 10.565], [10.296, 1.468, 10.426], [10.207, 0.322, 12.872], [3.229, 7.18, 5.767], [1.272, 0.677, 5.506], [9.529, -0.022, 15.373], [6.374, 6.586, 13.478], [6.139, 8.825, 9.555], [1.242, 4.442, 20.403], [9.242, 4.179, 21.069], [4.246, 9.383, 19.033], [10.398, 4.151, 24.629], [2.341, 4.157, 24.668], [7.909, 2.409, 22.86], [2.912, 0.684, 18.89], [1.193, -1.098, 24.249], [6.549, 0.41, 20.374], [10.435, 2.401, 22.672], [2.342, 7.65, 24.668], [3.956, 7.716, 21.026], [5.143, 4.163, 24.61], [10.423, 9.189, 20.512], [3.773, 7.656, 23.134], [10.463, 2.636, 20.554], [2.8, 3.964, 19.205], [3.448, 5.975, 19.21], [5.144, 0.662, 24.612], [6.727, -0.378, 17.314], [10.435, 5.903, 22.672], [5.184, 5.908, 22.651], [9.571, 0.719, 20.861], [3.722, 0.456, 17.015], [9.026, 4.159, 23.156], [2.684, 8.411, 17.294], [9.026, 0.659, 23.156], [1.193, 5.904, 24.25], [7.911, 5.911, 22.86], [6.434, -1.089, 24.244], [5.143, 7.66, 24.608], [1.253, 9.529, 16.479], [1.195, 2.402, 24.251], [2.655, -1.097, 22.85], [5.183, 2.406, 22.655], [2.02, -0.516, 14.814], [5.458, 4.635, 16.247], [4.324, 4.103, 20.942], [6.436, 2.41, 24.243], [9.499, 2.62, 18.677], [1.708, -0.74, 19.737], [7.583, 4.161, 24.673], [1.328, 7.559, 21.058], [2.658, 2.406, 22.853], [10.398, 7.659, 24.628], [4.888, 9.252, 17.029], [2.033, 3.9, 17.428], [2.345, 0.652, 24.668], [1.198, 0.744, 17.531], [6.436, 5.91, 24.24], [7.023, 2.832, 19.673], [9.357, 5.503, 18.874], [5.081, 6.068, 20.46], [7.958, 4.154, 18.506], [9.24, -1.094, 18.86], [3.774, 0.655, 23.136], [7.586, 0.662, 24.678], [7.907, -1.088, 22.862], [5.352, 2.216, 20.557], [7.583, 7.662, 24.674], [3.774, 4.158, 23.136], [2.493, 7.846, 19.37], [2.655, 5.906, 22.849], [9.025, 7.661, 23.154], [9.198, 7.624, 21.047], [6.017, 5.202, 18.776], [1.722, 2.147, 19.716], [5.182, -1.091, 22.655], [10.403, 0.653, 24.624], [10.434, -1.101, 22.669], [10.469, 6.036, 20.544], [5.445, 9.278, 20.627], [0.451, 2.632, 16.924], [3.728, 0.836, 14.771], [5.102, 9.739, 15.096], [7.103, 0.279, 15.164], [6.957, 2.402, 11.513], [0.559, 7.344, 18.854], [8.065, 0.722, 18.892], [9.684, 8.414, 14.17], [9.143, 7.447, 17.815], [5.689, 2.13, 15.19], [7.517, 9.058, 13.716], [4.012, 0.64, 20.971], [3.191, 6.589, 14.534], [0.345, 2.231, 14.797], [7.144, 4.21, 14.311], [10.384, 8.078, 16.167], [4.171, 2.387, 18.952], [7.623, 5.895, 17.055]]}, "notes_on_the_results": {"known_limit": "Where our DFT code holds a lanthanide's 4f shell in the core, it uses pslibrary's PAW files with an added f projector. That projector was set by agreement with VASP, so a repeat in VASP isn't wholly independent. "}, "run_times": ["melt and quench of 2 cells with the learned potential PET-MAD, 64 runs (162 atoms): 1,912 to 5,877 s each on 4 vCPUs (AMD EPYC, Intel Xeon).", "r²SCAN relaxation in our DFT code, 126 runs (162 atoms): 134 to 1,678 s each on 16 vCPUs (AMD EPYC, Intel Xeon).", "HSE06 single point in our DFT code, 4 runs (162 atoms): 499 to 772 s each on 16 vCPUs (AMD EPYC)."]}